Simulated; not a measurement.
{"title": "ClF₃ breaking the last Si–O back bond of (*O)SiF₃, on α-cristobalite SiO₂(101) with 4.9 single silanols per nm² (after 2 HF)", "sort": "cleavage of the last back bond", "process": "chemical etching, by neutral molecules or atoms in a vacuum, with no ions, light or solvent", "equation": "(*O)SiF₃ + ClF₃(g) → *OClF₂ + SiF₄(g)", "notation": "A star marks an atom that is bound to the rest of the solid, a dot a dangling bond, and (g) one molecule or atom in the gas.", "surface": "α-cristobalite SiO₂(101) with 4.9 single silanols per nm². On the reacting Si atom, F took the place of OH. The surface had already been through (*O)₃SiF + HF(g) → (*O)₂SiF₂ + *OH. Then came (*O)₂SiF₂ + HF(g) → (*O)SiF₃ + *OH. Each earlier step gave the lowest such product that a search found, whatever its barrier.", "molecules": ["ClF₃, chlorine trifluoride"], "series": [{"series": "A molecule breaks one of a surface atom's bonds (the proton's relay: none; the surface: α-cristobalite SiO₂(101) with 4.9 single silanols per nm²; the site: 1; the bond: to *O (a back bond); the atom's end groups: F₃; the atom's bonds to the solid: 1; the earlier steps: 2 × HF)", "what_changes": "the etchant", "here": "ClF₃"}, {"series": "A molecule breaks one of a surface atom's bonds (the etchant: ClF₃; the proton's relay: none; the atom's end groups: F₃; the atom's bonds to the solid: 1; the earlier steps: 2 × HF; the kind of bond: one to the solid)", "what_changes": "the surface and its site", "here": "α-cristobalite SiO₂(101) with 4.9 single silanols per nm²; site 1; (*O)SiF₃; bond to *O (a back bond)"}, {"series": "A molecule breaks one of a surface atom's bonds (the etchant: ClF₃; the proton's relay: none; the surface: α-cristobalite SiO₂(101) with 4.9 single silanols per nm²; the site: 1; the atom's end groups at first: F; the kind of bond: one to the solid; the earlier steps' gas: HF)", "what_changes": "the number of earlier steps on that atom", "here": "2, (*O)SiF₃, bond to *O (a back bond)"}], "method": {"slab": "The slab was cut from the bulk crystal, with two sheets of tetrahedra. Its lowest layers are held at the bulk's places, and their cut bonds are capped with H. Its top was annealed with the learned potential PET-MAD-S 1.6, and r²SCAN+rVV10 then chose among several forms. For this record DFT relaxed all but the 40 held atoms of the slab's 115 (Si₃₂H₁₇O₆₃F₃), in a periodic cell of 12.86 by 12.86 Å at 99° (1.63 nm²) that is 25 Å high. The cell's sides and the held atoms' places were set beforehand, with our DFT code, another plane-wave PAW code.", "dft": "Plane-wave PAW DFT in VASP 6.6.1, with a cutoff of 500 eV, the Γ point alone, Gaussian smearing of 0.01 eV and a dipole correction. Each gas is one molecule in a box, at the same cutoff. The PAW datasets are VASP's Cl_h, F_GW_new, H_GW, O_GW_new and Si, whose projectors are applied in real space on slabs. Structures were converged on r²SCAN+rVV10's own forces, to 0.03 eV/Å unless a doubt says otherwise, by our optimiser, in which a learned potential only chooses the next point. Each energy is then a single point from a fresh start, with its total moment held at a whole number. Where a closed shell on a slab had orbitals that polarise easily, or a narrow gap, a start with opposed moments was tried too, and a triplet if that won, if the gap was narrow or, in r²SCAN+rVV10, if one atom had filled and empty levels close together. A molecule with a small gap was tried at other total moments. Other methods began from r²SCAN+rVV10's moments, and on a slab kept an open shell's total. The lowest state is given, and that search can miss a lower one. The values in HSE06-D3(BJ), rev-vdW-DF2 and RPBE are such single points on r²SCAN+rVV10's structures, and not those methods' own minima or saddles. RPBE has no dispersion term, so can put a state that dispersion binds, as it does a large adsorbed molecule, far too high. Short launches in RPBE start each run, seed its spins, and print the charges of r²SCAN+rVV10's orbitals, which they then hold still. Their energies and forces, of which VASP can warn, aren't used. HSE06's exact exchange is on VASP's coarser grid (PRECFOCK = Fast), which by an estimate puts about 1% of such cases off by 0.02 to 0.05 eV, or over 10% of a small value.", "search": "Paths were searched with the potential PET-MAD (PET-MAD-S 1.6, learned from r²SCAN without spin), with D3(BJ) added. From 2 choices of reacting atoms it relaxed 179 poses with the bonds half made, tried to climb from 33 of them to saddles, and drove the bonds from 16 other starts, and found 21 paths, repeats included. 8 of the lowest paths were then tried in DFT. The record gives one that runs downhill from the gas if there is one, and otherwise the lowest, preferring those without side reactions. Each saddle has a negative curvature in DFT, and was followed down on both sides. A lower path, or another reaction altogether, may exist. Any barrier between the gas and the path's start wasn't searched for in DFT. Beside those counts, a second search from 40 new starts, with another learned potential, offered DFT two further paths. Paths that begin after some other reaction were refused. That was so for 4 of the first search's tries, so another reaction may come first. The lowest product was also sought by a second search, from new starts.", "clusters": "A value “on a cluster” is the slab's in HSE06-D3(BJ), plus the named method's less HSE06-D3(BJ)'s on H7ClF6O2Si3, which is cut from each structure around the reacting atoms, with H on its 6 cut bonds. A gas is its own cluster. Those runs are PySCF's, all-electron and scalar-relativistic (X2C), with density fitting and no counterpoise correction. The functionals are in x2c-TZVPPall with added diffuse functions, and the VV10 and rVV10 terms are evaluated on densities that were converged without them. Whatever the cluster leaves out, such as most of a molecule's binding by dispersion, stays the hybrid's. As a test of the cut, the change from r²SCAN+rVV10 to HSE06-D3(BJ) in the reaction energy differs by 0.10 eV between cluster and slab, or 73% of that value. In six steps of deposition, ωB97M-V's values on a cluster lay a mean 0.07 eV (6%) from its values on the whole slab in our DFT code, mostly binding more, and 0.19 eV (25%) for one adsorption.", "zero_point_terms": "They are harmonic, from the vibrations of 10 atoms at and around the reacting bonds, with all the others held. DFT's are from central differences of 0.03 Å, which soften the turning of an X–H, so that a free H₂'s or HF's reads up to about 200i cm⁻¹. "}, "known_errors": ["Where 17 saddles from the same search were set against experiments, mostly for small molecules on silicon and metals, r²SCAN+rVV10's energy from the gas was off by 0.38 eV on average (70% of their mean size), and too low in 16. Against seven measured activation energies of eliminations from silanes, halodisilanes and germanes in the gas, r²SCAN+rVV10 with zero-point terms was off by 0.18 eV on average (8%), and missed our mark on the changes between like reactions (0.28 eV off, or about 100% of their mean size). On those molecules ωB97M-V (7%) and CCSD(T) (5%) met our marks. The highest step of one atom's removal didn't predict the measured activation energies of eight whole etches of Si and SiO₂, and missed our mark. Three of those, all by halogens or their atoms, had a stage for which no path to a stable product was found, and the other five were off by 0.8 eV on average (about 80%). These checks, and any counts of repeated searches, are from calculations in our DFT code, another code. The quickest 26 of 28 steps that were searched afresh in both codes had the same sort of outcome, though in one a search found only a part of the path. Their r²SCAN+rVV10 barriers and other energies differed by a mean 0.018 eV (under 2%), and by at most 0.05 eV but for two reaction energies (0.13 and 0.28 eV), whose searches probably found different products. The other 2 weren't compared.", "In a random 44 steps with a whole barrier, a harder search from another seed moved that by a mean 0.04 eV (3%), and lowered no highest saddle by over 0.05 eV, but in two it found only a barrier 0.3 or 0.5 eV (5 or 48%) higher. Of eight with a partial or stray path, it lowered one by 1.05 eV (75% of those barriers' mean). Of 11 with no barrier, it gave a saddle in one. ", "Energies are electronic ones, extrapolated to no smearing, with no zero-point, thermal or entropy terms and no spin–orbit coupling. They hold for this slab and coverage, and the slab's size wasn't varied for this case.", "A surface that earlier steps prepared may not be in its lowest form. "], "doubts": ["In this step both of the molecule's halves form new bonds. A step in which one atom is taken and the rest escapes as a radical wasn't searched, and may be easier.", "Some of these results are doubtful; see the notes after them."], "reacting_bonds": {"mechanism_searched": "The reacting Si atom gains F, and the O atom from which it parts gains ClF₂.", "site_and_mechanism": "directly", "bonds_to_form": ["Si81–F117", "O85–Cl116"], "bonds_to_break": ["F117–Cl116", "Si81–O85"]}, "outcome": "One saddle was found on the path.", "values": [{"quantity": "barrier, for a later part of the step", "definition": "The energy of the saddle less that of the adsorbed complex. The path itself starts 0.67 eV above the latter, and no barrier between those two was calculated.", "eV": {"r²SCAN+rVV10": 0.69, "HSE06-D3(BJ)": 0.95, "rev-vdW-DF2": 0.76, "RPBE": 1.62, "ωB97M-V on a cluster": 0.89}, "agreement": "The slab's 3 methods with dispersion span 0.26 eV, or 38% of r²SCAN+rVV10's value.", "zero_point_term_to_add_eV": {"r²SCAN+rVV10": 0.0}}, {"quantity": "saddle's energy from the gas, for a later part of the step", "definition": "The energy of the saddle less that of the reactants apart. It's negative where the saddle lies below the gas's level.", "eV": {"r²SCAN+rVV10": 0.13, "HSE06-D3(BJ)": 0.58, "rev-vdW-DF2": 0.26, "RPBE": 1.75, "ωB97M-V on a cluster": 0.52}, "agreement": "The slab's 3 methods with dispersion agree on the sign, and span 0.45 eV, or 346% of r²SCAN+rVV10's value. RPBE, without dispersion, has the same sign as r²SCAN+rVV10.", "zero_point_term_to_add_eV": {"r²SCAN+rVV10": 0.03}}, {"quantity": "reverse barrier, for a part of the step", "definition": "The energy of the saddle less that of the path's end.", "eV": {"r²SCAN+rVV10": 0.58, "HSE06-D3(BJ)": 0.8, "rev-vdW-DF2": 0.67, "RPBE": 1.57, "ωB97M-V on a cluster": 0.74}, "agreement": "The slab's 3 methods with dispersion span 0.22 eV, or 38% of r²SCAN+rVV10's value.", "zero_point_term_to_add_eV": {"r²SCAN+rVV10": 0.0}}, {"quantity": "largest rise", "definition": "Each method's own largest rise from one state to a later one, between the reactants and the products, among the states that it calculated. In r²SCAN+rVV10 it's from the adsorbed complex to the saddle.", "eV": {"r²SCAN+rVV10": 0.69, "HSE06-D3(BJ)": 0.95, "rev-vdW-DF2": 0.76, "RPBE": 1.75, "ωB97M-V on a cluster": 0.89}, "agreement": "The slab's 3 methods with dispersion span 0.26 eV, or 38% of r²SCAN+rVV10's value.", "zero_point_term_to_add_eV": {"r²SCAN+rVV10": 0.0}}, {"quantity": "adsorption energy", "definition": "The energy of the adsorbed complex less that of the reactants apart. It's negative where the gas binds, before it reacts. Only places near the reacting sites were searched.", "eV": {"r²SCAN+rVV10": -0.57, "HSE06-D3(BJ)": -0.37, "rev-vdW-DF2": -0.5, "RPBE": 0.13, "ωB97M-V on a cluster": -0.37}, "agreement": "The slab's 3 methods with dispersion agree on the sign, and span 0.20 eV, or 35% of r²SCAN+rVV10's value. RPBE, without dispersion, has the opposite sign to r²SCAN+rVV10.", "zero_point_term_to_add_eV": {"r²SCAN+rVV10": 0.03}}, {"quantity": "reaction energy", "definition": "The energy of the products apart less that of the reactants apart. It's negative where the step releases energy. The surface after was relaxed from this path's end, and may not be in its lowest form.", "eV": {"r²SCAN+rVV10": -0.13, "HSE06-D3(BJ)": -0.01, "rev-vdW-DF2": -0.19, "RPBE": -0.14, "ωB97M-V on a cluster": 0.04}, "agreement": "The slab's 3 methods with dispersion agree on the sign, and span 0.18 eV, or 138% of r²SCAN+rVV10's value. RPBE, without dispersion, has the same sign as r²SCAN+rVV10. ωB97M-V on a cluster has the opposite sign to r²SCAN+rVV10.", "zero_point_term_to_add_eV": {"r²SCAN+rVV10": 0.0}}, {"quantity": "reaction energy to the lowest product found", "definition": "The same equation's energy, to the lowest product of a separate search over sites and conformers, which a learned potential proposed and DFT relaxed. No path to that product was calculated. This case's series take this value. Its route or site: directly. In it O85 is bonded to Cl116 and Si61; Cl116 is bonded to O85, F119 and F117.", "eV": {"r²SCAN+rVV10": -0.57, "HSE06-D3(BJ)": -0.47, "rev-vdW-DF2": -0.54, "RPBE": -0.5}, "agreement": "The slab's 3 methods with dispersion agree on the sign, and span 0.10 eV, or 18% of r²SCAN+rVV10's value. RPBE, without dispersion, has the same sign as r²SCAN+rVV10."}, {"quantity": "reaction energy before anything leaves", "definition": "The energy of the path's end less that of the reactants apart.", "eV": {"r²SCAN+rVV10": -0.45, "HSE06-D3(BJ)": -0.22, "rev-vdW-DF2": -0.41, "RPBE": 0.18, "ωB97M-V on a cluster": -0.22}, "agreement": "The slab's 3 methods with dispersion agree on the sign, and span 0.23 eV, or 51% of r²SCAN+rVV10's value. RPBE, without dispersion, has the opposite sign to r²SCAN+rVV10.", "zero_point_term_to_add_eV": {"r²SCAN+rVV10": 0.03}}, {"quantity": "desorption energy of what leaves", "definition": "The energy of the products apart less that of the path's end. It includes the surface's relaxation afterwards, and no barrier to it was searched for. In r²SCAN+rVV10 its surface after the step lies 0.44 eV above the lowest product found, so a better way to the gas may need up to that much less.", "eV": {"r²SCAN+rVV10": 0.32, "HSE06-D3(BJ)": 0.21, "rev-vdW-DF2": 0.22, "RPBE": -0.33, "ωB97M-V on a cluster": 0.26}, "agreement": "The slab's 3 methods with dispersion agree on the sign, and span 0.11 eV, or 34% of r²SCAN+rVV10's value. RPBE, without dispersion, has the opposite sign to r²SCAN+rVV10.", "zero_point_term_to_add_eV": {"r²SCAN+rVV10": -0.03}}], "notes": ["Where two minima follow each other on the path, the saddle between them wasn't located. They can differ in conformation or in bonding."], "states": {"about": "All of these are r²SCAN+rVV10's, unless a key names another method. An atom's number is its place in the cell, and a bonded neighbour is any atom within about 1.3 times the sum of the covalent radii, which at a saddle can be a mere contact. Energies count from the surface before the step, with any arriving gas far away. An imaginary wavenumber is from DFT's curvature along a direction that the optimiser's model gave, so its size is roughly a lower limit. A slab's gap and edges are those of the whole thin slab at its k-points, surface states and underside included, so they aren't the material's own. Where a molecule has no bound empty level, its LUMO is a state of its box. The dipole is the whole cell's, and is positive where its positive end is on top. Bader's charges are from VASP's smooth valence density, in basins that critic2 found, and in tests lay up to 0.23 e from those of our DFT code (about 6% of Si's, and 10% of H's). ", "in_order": [{"state": "the surface before the step", "is": "a minimum", "lengths_Å": {"Si81–O85": 1.59}, "bonded_neighbours_Å": {"Si81": "F111 1.57, F114 1.57, F112 1.57, O85 1.59", "O85": "Si81 1.59, Si61 1.62"}, "bader_charges_e": {"Si81": 3.28, "O85": -1.62}, "gap_eV": {"r²SCAN+rVV10": 6.63, "HSE06-D3(BJ)": 7.73}, "band_edges_from_the_vacuum_eV": {"r²SCAN+rVV10": {"highest_filled": -8.26, "lowest_empty": -1.62}, "HSE06-D3(BJ)": {"highest_filled": -9.2, "lowest_empty": -1.47}}, "dipole_e_Å": -0.17, "angles_deg": {"Si81–O85–Si61": 147}}, {"state": "the arriving gas", "is": "a molecule of ClF₃", "lengths_Å": {"F117–Cl116": 1.72}, "bonded_neighbours_Å": {"Cl116": "F118 1.61, F117 1.72, F119 1.72", "F117": "Cl116 1.72"}, "bader_charges_e": {"Cl116": 1.3, "F117": -0.47}, "homo_lumo_gap_eV": {"r²SCAN+rVV10": 3.45, "HSE06-D3(BJ)": 5.15}}, {"state": "the adsorbed complex", "is": "a minimum off the path, the lowest that was found with the gas whole, which may lie at another site", "energy_eV": -0.57, "lengths_Å": {"F117–Cl116": 1.71, "F119–H102": 1.84, "Cl116–O100": 2.55}, "bonded_neighbours_Å": {"O100": "H104 0.98, Si76 1.65", "H102": "O98 0.97", "Cl116": "F118 1.62, F117 1.71, F119 1.79", "F117": "Cl116 1.71", "F119": "Cl116 1.79"}, "bader_charges_e": {"O100": -1.44, "H102": 0.69, "Cl116": 1.28, "F117": -0.46, "F119": -0.53, "sum over the atoms from the gas": -0.08}, "gap_eV": {"r²SCAN+rVV10": 3.53, "HSE06-D3(BJ)": 4.98}, "dipole_e_Å": -0.28}, {"state": "the path's start", "is": "a minimum", "energy_eV": 0.11, "lengths_Å": {"Si81–F117": 1.8, "O85–Cl116": 2.36, "F117–Cl116": 2.04, "Si81–O85": 1.82}, "other_bonds_since_the_reactants": "O78–Si81 formed"}, {"state": "the saddle", "is": "a saddle", "energy_eV": 0.13, "lengths_Å": {"Si81–F117": 1.72, "O85–Cl116": 2.15, "F117–Cl116": 2.2, "Si81–O85": 1.97}, "angles_deg": {"Cl116–F117–Si81": 97, "O85–Si81–F117": 82, "F117–Cl116–O85": 68, "Si81–O85–Cl116": 92}, "bonded_neighbours_Å": {"Si81": "F112 1.61, F111 1.61, F114 1.67, F117 1.72, O78 1.87, O85 1.97", "O85": "Si61 1.64, Si81 1.97", "Cl116": "F119 1.62, F118 1.67", "F117": "Si81 1.72"}, "bader_charges_e": {"Si81": 3.31, "O85": -1.39, "Cl116": 1.27, "F117": -0.76}, "gap_eV": {"r²SCAN+rVV10": 3.04, "HSE06-D3(BJ)": 4.4}, "dipole_e_Å": -0.65, "other_bonds_since_the_reactants": "O78–Si81 formed"}, {"state": "intermediate 1", "is": "a minimum", "energy_eV": -0.15, "lengths_Å": {"Si81–F117": 1.62, "O85–Cl116": 1.84, "F117–Cl116": 2.88, "Si81–O85": 2.64}, "other_bonds_since_the_reactants": "O78–Si81 formed"}, {"state": "the path's end", "is": "a minimum", "energy_eV": -0.45, "lengths_Å": {"Si81–F117": 1.57, "O85–Cl116": 1.77, "F117–Cl116": 2.95, "Si81–O85": 3.65}, "bonded_neighbours_Å": {"Si81": "F111 1.55, F112 1.56, F117 1.57, F114 1.57", "O85": "Si61 1.65, Cl116 1.77", "Cl116": "F119 1.65, F118 1.75, O85 1.77", "F117": "Si81 1.57"}, "bader_charges_e": {"Si81": 3.29, "O85": -1.15, "Cl116": 1.19, "F117": -0.83}, "gap_eV": {"r²SCAN+rVV10": 3.36, "HSE06-D3(BJ)": 4.89}, "dipole_e_Å": -0.27}, {"state": "the surface after the step", "is": "a minimum", "lengths_Å": {"O85–Cl116": 1.79}, "bonded_neighbours_Å": {"O85": "Si61 1.65, Cl116 1.79", "Cl116": "F119 1.63, F118 1.74, O85 1.79"}, "bader_charges_e": {"O85": -1.18, "Cl116": 1.21}, "gap_eV": {"r²SCAN+rVV10": 3.48, "HSE06-D3(BJ)": 4.99}, "band_edges_from_the_vacuum_eV": {"r²SCAN+rVV10": {"highest_filled": -8.41, "lowest_empty": -4.93}, "HSE06-D3(BJ)": {"highest_filled": -9.34, "lowest_empty": -4.35}}, "dipole_e_Å": -0.31}, {"state": "the leaving gas", "is": "a molecule of SiF₄", "lengths_Å": {"Si81–F117": 1.56}, "bonded_neighbours_Å": {"Si81": "F114 1.56, F112 1.56, F111 1.56, F117 1.56", "F117": "Si81 1.56"}, "bader_charges_e": {"Si81": 3.3, "F117": -0.82}, "homo_lumo_gap_eV": {"r²SCAN+rVV10": 10.5, "HSE06-D3(BJ)": 11.51}}]}, "structures": {"about": "Positions in Å of the reacting groups and the atoms that hold them, with the vacuum along +z. The minima and saddles are r²SCAN+rVV10's. The slab is periodic in its plane, so two bonded atoms may be printed a cell apart.", "the path's start": "Si61 7.22 14.27 11.96; O78 3.85 12.88 12.35; Si81 4.61 13.53 13.94; O85 6.18 13.66 13.04; F111 4.07 15.00 13.54; F112 5.31 13.96 15.33; F114 3.16 13.08 14.67; Cl116 7.14 12.07 14.51; F117 5.14 11.83 14.17; F118 7.09 10.73 15.42; F119 8.73 12.33 14.80", "the saddle": "Si61 7.28 14.24 11.95; O78 3.90 12.92 12.32; Si81 4.56 13.44 13.99; O85 6.32 13.59 13.11; F111 4.17 14.95 13.59; F112 5.26 13.82 15.39; F114 3.06 13.08 14.64; Cl116 7.19 12.16 14.44; F117 5.05 11.79 14.10; F118 7.54 10.85 15.41; F119 8.64 12.85 14.68", "the path's end": "Si61 7.45 14.13 11.83; O78 3.50 13.26 12.55; Si81 4.31 13.91 15.76; O85 6.47 13.31 12.87; F111 4.83 15.02 14.81; F112 5.02 14.00 17.14; F114 2.77 14.09 15.97; Cl116 7.20 12.18 14.01; F117 4.51 12.47 15.16; F118 7.89 11.14 15.24; F119 7.23 13.38 15.14"}, "notes_on_the_results": {"doubts": ["The path's start lies 0.67 eV above the adsorbed complex. No path up to it was converged, so a higher saddle may lie there.", "Another proposed path, which might be lower, came to nothing in DFT. A self-consistent calculation didn't converge.", "By the path's start Si81, F111, F112 and F114 have already moved by over 1 Å, with O78–Si81 formed. No saddle was located for that, and one may lie higher."]}, "run_times": ["search for the lowest product with the learned potential PET-MAD and D3(BJ), 3 runs (113 to 119 atoms): 412 to 752 s each on 16 vCPUs (AMD EPYC).", "relaxations with the learned potential PET-MAD and D3(BJ) (115 atoms): 637 s on 8 vCPUs (AMD EPYC).", "search for the step's paths with the learned potential PET-MAD and D3(BJ) (119 atoms): 9,720 s on 16 vCPUs (AMD EPYC).", "starts for a second search with the learned potential PET-MAD and D3(BJ) (119 atoms): 522 s on 8 vCPUs (AMD EPYC).", "searches for saddles and their ends with a learned potential, and not DFT (119 atoms): 118 s on one shared H100.", "single points on a second search's paths with the learned potential PET-MAD and D3(BJ) (119 atoms): 338 s on 4 vCPUs (AMD EPYC).", "first guesses at the step's saddles with the learned potential PET-MAD and D3(BJ) (119 atoms): 310 s on 16 vCPUs (Intel Xeon).", "relaxations with a learned potential, and not DFT (114 atoms): 28 s on one shared H100.", "checks of the proposed structures with the learned potential PET-MAD and D3(BJ) (119 atoms): 73 s on 8 vCPUs (AMD EPYC).", "single points of a molecule or a capped cluster in HSE06-D3(BJ), ωB97M-V, r²SCAN+rVV10, in a triple-zeta basis, in PySCF, 4 runs (4 to 15 atoms): 24 to 119 s each on 8 vCPUs (AMD EPYC, Intel Xeon).", "single points of a molecule or a capped cluster in HSE06-D3(BJ), ωB97M-V, r²SCAN+rVV10, in a triple-zeta basis, in PySCF, 3 runs (19 atoms): 145 to 157 s each on 16 vCPUs (AMD EPYC, Intel Xeon)."]}